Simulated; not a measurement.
{"formula": "Cu2ZnSnSe3S", "space_group": "P1", "property": "point defect", "of": {"defect": "Se vacancy", "site": ["Se", "1a", 0.9134, 0.8537, 0.2547]}, "method": {"name": "HSE06 supercell at one k-point, with the atoms held where r²SCAN left them after a search in PBEsol, and corrected for its size", "program": "VASP 6.6.1, with our DFT code for the band gap and the permittivities, and pydefect 0.10.1 for the correction", "known_error": "Seven anion vacancies' levels were 0.5 eV from measured ones on average."}, "notes": ["The remaining notes are on the crystal's structure and ground state.", "r²SCAN puts Cu's and Ag's filled d levels too high, so such a compound's gap is typically 0.6 to 1.1 eV too narrow, and can close."], "caution": "Some of these results are doubtful; see the notes after them.", "structure": {"cell": {"a": 5.625, "b": 5.627, "c": 6.872, "alpha": 114.05, "beta": 113.9, "gamma": 90.16}, "sites": [["Cu", "1a", 0, 0, 0], ["Cu", "1a", 0.2953, 0.7635, 0.5282], ["Zn", "1a", 0.5277, 0.4827, 0.0084], ["Sn", "1a", 0.7702, 0.2402, 0.5157], ["Se", "1a", 0.1623, 0.6411, 0.7755], ["Se", "1a", 0.3739, 0.373, 0.2542], ["Se", "1a", 0.9134, 0.8537, 0.2547], ["S", "1a", 0.6448, 0.1129, 0.7714]], "relaxed_in": "r²SCAN", "starting_structure": "a calculated one from the Materials Project"}, "values": {"host_band_gap_eV": 0.91, "stable_charges": [0], "further_charges_may_be_stable": true, "transition_levels": []}, "ground_state": {"method": "r²SCAN", "program": "our DFT code", "energy_above_hull_meV_per_atom": 16, "magnetic_order": "none"}, "notes_on_the_results": {"notes": ["Charges from +2 to 0 were calculated, in a supercell of 48 atoms whose images lie 10.5 Å apart. There, at one mean-value k-point, away from Γ, VASP relaxed eight defect structures with PBEsol, and then, with r²SCAN, the best at each charge that the defect held. A relaxation stops, often at its first step in the second functional, once it is predicted to gain under 4 meV more in the first or 8 meV in the second, and that gain is counted. One that runs out of steps may have up to 50 meV left. The size correction (after Kumagai and Oba) uses a static permittivity of 12.4 to 13.3 by axis, from our DFT code's perturbation theory with r²SCAN. That functional gives this crystal a direct gap of only 0.19 eV, so the permittivity is a rough one, from a coarse k-mesh that avoids the points of high symmetry. Of three sites it is on the one that is lowest at a charge of +2, by 0.04 and 0.07 eV in PBEsol. Its other charges were started only there, and on another site its levels may differ.", "VASP then ran HSE06 on one of the defect's structures and on the perfect cell, with the atoms held. Those are the states that were stable in r²SCAN or might become so, and the hybrid hasn't tested any other charge. The valence-band top is the perfect cell's highest level, moved by r²SCAN's step from its k-point to the true top, and the gap of 0.9 eV is HSE06's by our DFT code. These values leave out spin–orbit coupling, which narrows the ground state's gap by 0.02 eV.", "The defect is neutral at every Fermi level, with no level found in the gap. No positive state was found to be stable in the gap. No negative state was found to be stable in the gap.", "Counting from the valence-band top, the study from r²SCAN's energies, in the same gap, has no level in the gap.", "At a charge of 0, its 2 nearest Cu (at first 2.42 Å away) move about 0.5 Å outwards, its nearest Zn (at first 2.46 Å away) moves about 0.5 Å outwards, and its nearest Sn (at first 2.57 Å away) moves about 0.6 Å inwards.", "No run was made at a negative charge, since the search stops where PBEsol shows no level of the defect's own for more electrons, so such a state isn't ruled out."]}, "run_times": {"this_property": ["Our DFT code, r²SCAN single point (8 atoms, 4×4×4 k-mesh): 30 s on 4 vCPUs (Intel Xeon Platinum 8124M).", "Our DFT code, HSE06 single point with band energies, 2 runs (8 atoms, 100 k-points): 83 s (bands at 2 k-points) and 3.5 min (bands at 7 k-points) on 16 vCPUs.", "Our DFT code, HSE06 single point (8 atoms, 100 k-points): 2.8 min on 16 vCPUs (AMD EPYC).", "Our DFT code, r²SCAN single point with band energies (8 atoms, 5×5×5 k-mesh, bands at 4 k-points): 17 s on 4 vCPUs (Intel Xeon 6975P-C).", "Our DFT code, r²SCAN DFPT permittivity and Born charges with their ground state (8 atoms, 4×4×4 k-mesh): 10 min on 4 vCPUs (AMD EPYC 9R45).", "Our DFT code, r²SCAN DFPT Γ-point phonons with their ground state (8 atoms, 4×4×4 k-mesh): 4.3 min on 4 vCPUs (Intel Xeon 6975P-C).", "pydefect, finite-size charge corrections, 5 runs: 2 to 6 s each on 4 vCPUs (Intel Xeon), summing to 16 s.", "Its runs, timed or not, include those on the perfect crystal, and the semilocal search for the defect's structures."]}}